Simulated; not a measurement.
{"series": "Hf through sheets with a divacancy", "what_changes": "the sheet", "about": "These values are gathered from the members' own records, and the series may have further members that aren't given here. A pair of members is compared in the methods that have both. The methods disagree on it if two put it in opposite orders, each by more than any stated margin, and it's otherwise too close to tell if one is within that margin. Signs are counted likewise. A percentage is null where the mean size is within the margin. Agreement between methods doesn't show that they're right.", "quantities": [{"quantity": "the barrier for one neutral atom to pass through, from where it lands on the upper face (0 where it falls into the opening; a low one can hide a deep trap, as it leaves out the energy to get away), in eV", "methods_and_checks": ["Plane-wave PAW DFT in our DFT code, on a neutral, free-standing sheet. r²SCAN+rVV10 (in TaS₂ and NbS₂, rev-vdW-DF2) relaxed the minima and paths, which the learned potential PET-MAD-S 1.6 proposed, and the other functionals are single points at its structures. The barriers are unchecked, as we found no measured one for a metal's passage through a known opening. Against related measurements, mostly on supported sheets or bulk crystals, r²SCAN+rVV10 missed two of our marks. Taking a top under the free atom's energy plus 0.3 eV as passable, it gave 4 of 5 reported outcomes (3 of them inferred with DFT's help), but not the only one that was blocked, Au at bilayer silica. For K on graphene it gave a binding 46% (0.46 eV) stronger, and a height just over 7% lower, than those on graphite, against marks of 25% and 7%. It met our marks on 6 bond lengths in graphene's holes (1.2% off on average; 4 are EXAFS fits of N-doped carbon powders) and on adatoms' sites and magnetism (5 of 6 right, but not Co's site). The search can miss a lower path or minimum. A second one, with other random starts and twice the effort, moved 5 of 58 random cases' barriers by over 0.1 eV: one down by 0.4 eV (53%), and four up by 8 to 14%. Another learned potential led DFT to a barrier over 0.1 eV lower in 2 of 27 (by 4 to 5%), and to such a deeper minimum in 1 of 28 (by 7% of its binding). Cells about twice as large moved 10 barriers by 0.05 eV on average (1.5% of their mean, but 45% of the smallest), and their binding energies by up to 7%, though the cases that depend most on the k-mesh weren't among them. In 4 cases VASP, on the same structures, differed by up to 0.02 eV in the barrier (at most 8%) and up to 0.13 eV in the binding energy (29% of that one)."], "members": [{"member": "graphene", "note": "In r²SCAN+rVV10 the opening holds the atom 7.0 eV more tightly than the perfect sheet does, so getting away costs more than passing.", "r²SCAN+rVV10": 2.06, "HSE06+rVV10": 2.11, "rev-vdW-DF2": 2.13, "RPBE": 1.98}, {"member": "monolayer h-BN", "note": "In r²SCAN+rVV10 the opening holds the atom 8.8 eV more tightly than the perfect sheet does, so getting away costs more than passing.", "r²SCAN+rVV10": 1.1, "HSE06+rVV10": 1.13, "rev-vdW-DF2": 1.16, "RPBE": 1.23}], "agreement": {"margin": 0.1, "all methods": {"on_each_member's_sign": {"agree": 2, "disagree": 0}, "on_each_pair's_order": {"agree": 1, "disagree": 0}}, "HSE06+rVV10 against r²SCAN+rVV10": {"on_each_member's_sign": {"agree": 2, "disagree": 0}, "on_each_pair's_order": {"agree": 1, "disagree": 0}, "mean_difference": 0.04, "mean_absolute_difference_as_percent_of_the_mean_size": 2.5, "mean_absolute_difference_in_changes_between_members_as_percent_of_their_mean_size": 2.1}, "rev-vdW-DF2 against r²SCAN+rVV10": {"on_each_member's_sign": {"agree": 2, "disagree": 0}, "on_each_pair's_order": {"agree": 1, "disagree": 0}, "mean_difference": 0.065, "mean_absolute_difference_as_percent_of_the_mean_size": 4.1, "mean_absolute_difference_in_changes_between_members_as_percent_of_their_mean_size": 1.0}, "RPBE against r²SCAN+rVV10": {"on_each_member's_sign": {"agree": 2, "disagree": 0}, "on_each_pair's_order": {"agree": 1, "disagree": 0}, "mean_difference": 0.025, "mean_absolute_difference_as_percent_of_the_mean_size": 6.6, "mean_absolute_difference_in_changes_between_members_as_percent_of_their_mean_size": 21.9}}}, {"quantity": "the atom's binding energy in the deepest minimum that was found at the opening with the sheet's atoms in their places, from the free atom (positive where it binds), in eV", "methods_and_checks": ["Plane-wave PAW DFT in our DFT code, on a neutral, free-standing sheet. r²SCAN+rVV10 (in TaS₂ and NbS₂, rev-vdW-DF2) relaxed the minima and paths, which the learned potential PET-MAD-S 1.6 proposed, and the other functionals are single points at its structures. The barriers are unchecked, as we found no measured one for a metal's passage through a known opening. Against related measurements, mostly on supported sheets or bulk crystals, r²SCAN+rVV10 missed two of our marks. Taking a top under the free atom's energy plus 0.3 eV as passable, it gave 4 of 5 reported outcomes (3 of them inferred with DFT's help), but not the only one that was blocked, Au at bilayer silica. For K on graphene it gave a binding 46% (0.46 eV) stronger, and a height just over 7% lower, than those on graphite, against marks of 25% and 7%. It met our marks on 6 bond lengths in graphene's holes (1.2% off on average; 4 are EXAFS fits of N-doped carbon powders) and on adatoms' sites and magnetism (5 of 6 right, but not Co's site). The search can miss a lower path or minimum. A second one, with other random starts and twice the effort, moved 5 of 58 random cases' barriers by over 0.1 eV: one down by 0.4 eV (53%), and four up by 8 to 14%. Another learned potential led DFT to a barrier over 0.1 eV lower in 2 of 27 (by 4 to 5%), and to such a deeper minimum in 1 of 28 (by 7% of its binding). Cells about twice as large moved 10 barriers by 0.05 eV on average (1.5% of their mean, but 45% of the smallest), and their binding energies by up to 7%, though the cases that depend most on the k-mesh weren't among them. In 4 cases VASP, on the same structures, differed by up to 0.02 eV in the barrier (at most 8%) and up to 0.13 eV in the binding energy (29% of that one)."], "members": [{"member": "graphene", "r²SCAN+rVV10": 8.66, "HSE06+rVV10": 8.76, "rev-vdW-DF2": 7.92, "RPBE": 6.93}, {"member": "monolayer h-BN", "r²SCAN+rVV10": 9.7, "HSE06+rVV10": 9.77, "rev-vdW-DF2": 9.23, "RPBE": 8.45}], "agreement": {"margin": 0.1, "all methods": {"on_each_member's_sign": {"agree": 2, "disagree": 0}, "on_each_pair's_order": {"agree": 1, "disagree": 0}}, "HSE06+rVV10 against r²SCAN+rVV10": {"on_each_member's_sign": {"agree": 2, "disagree": 0}, "on_each_pair's_order": {"agree": 1, "disagree": 0}, "mean_difference": 0.085, "mean_absolute_difference_as_percent_of_the_mean_size": 0.9, "mean_absolute_difference_in_changes_between_members_as_percent_of_their_mean_size": 2.9}, "rev-vdW-DF2 against r²SCAN+rVV10": {"on_each_member's_sign": {"agree": 2, "disagree": 0}, "on_each_pair's_order": {"agree": 1, "disagree": 0}, "mean_difference": -0.605, "mean_absolute_difference_as_percent_of_the_mean_size": 6.6, "mean_absolute_difference_in_changes_between_members_as_percent_of_their_mean_size": 26.0}, "RPBE against r²SCAN+rVV10": {"on_each_member's_sign": {"agree": 2, "disagree": 0}, "on_each_pair's_order": {"agree": 1, "disagree": 0}, "mean_difference": -1.49, "mean_absolute_difference_as_percent_of_the_mean_size": 16.2, "mean_absolute_difference_in_changes_between_members_as_percent_of_their_mean_size": 46.2}}}]}